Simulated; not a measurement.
{"film": "amorphous In–Ga–Zn oxide (In:Ga:Zn = 1:3:6)", "defect": "an oxygen vacancy", "method": "Plane-wave PAW DFT in VASP 6.6.1, with the potentials In_d, Ga_d_GW, Zn, O and H, at 450 eV, in a periodic amorphous cell of about 72 metal atoms, made self-consistent at the one k-point (¼, ¼, ¼). Each run begins with a rough one in PBEsol, which in a charged cell gives a BRMIX warning, as it starts from neutral atoms. Every run is a single point at a structure that r²SCAN relaxed in our DFT code, in a cell that a learned potential had quenched. A defect's structure is a minimum from a search about one site. It needn't be the lowest there, nor its charge the stable one. The cell has one defect for about 100 O, and a uniform background cancels any charge. Its O are matched to the perfect film's by the least movement, which also names any vacant site, and a distance from the defect is from the nearest of that site and its H. r²SCAN and LAK are meta-GGAs, and HSE06 is a screened hybrid. A shift is a core electron's binding energy, as XPS sees it, less its element's mean in the perfect cell. An initial-state shift has no hole, and is that of the depth of r²SCAN's 1s level, for the metals too. A shift with the hole comes from the cost in total energy of taking an electron from one atom's O 1s, In 3d, Ga 2p or Zn 2p shell and out of the cell, while the valence electrons relax, without spin, and the atoms and the other core electrons are held. That cost less the 1s level's depth is set against its mean over eight O, or two atoms of that metal, drawn at random from the perfect cell, and the difference is added to the initial-state shift. A defect's cell is aligned with the perfect one on the levels of the half of the atoms that lie furthest from the defect. The atoms described are any hydroxyl's O, the nearest metal to any H on metal and, where electrons are trapped, the nearby metal or pair of metals whose spheres gain most s electrons in r²SCAN. Beside an H, those must also match the metals that hold the electrons in our DFT code. If that leaves no O or no metal, the most changed one is added, which is that within 4 Å whose 1s level the defect moves most, up or down. In, Ga and Zn count as bonded to O within 2.65, 2.35 and 2.5 Å, and to H within 2.45, 2.2 and 2.25, and H to O within 1.3.", "film's_making": "The film is modelled by 8 cubic, periodic and stoichiometric cells of 154 atoms, with no surface and no hydrogen of their own. A learned potential cooled each from a melt, at 10 K/ps from 1,900 to 700 K, at no pressure. r²SCAN relaxed the cells to zero pressure, though a cube keeps a shear stress of about 1 GPa, and aged them: it put a vacancy (neutral, and +2) or a proton at each O, or a hydride beside each metal atom, relaxed, undid that and relaxed again, and kept any form that was over 0.04 eV lower with no O–O or metal–metal bond. A wider search can still find lower ones. A sputtered or ALD film isn't made so, and its structure may differ.", "known_errors": "An initial-state shift can have the wrong sign beside a defect: in our first 450 or so defects, r²SCAN's hole added 0.4 to 1.0 eV at a hydroxyl, and took 0.3 to 1.0 eV from a metal with trapped electrons, 0.2 ± 0.1 from a hydride's metal and 0.1 ± 0.2 from an O beside a vacancy. Beside a charged defect that was alone, with no free carriers, the shifts would be roughly 0.2 eV higher for each positive charge and lower for each negative one, which can be 100% of them, and that isn't added. The few drawn atoms leave the zero of the shifts with a hole unsure by about 0.04 eV, or 8% of a shift of 0.5 eV. In five defects' cells, a cutoff of 600 eV or four k-points moved r²SCAN's shifts by at most 0.01 eV, or 2% of their mean size. Between gases, such shifts were within about 5% of those of PySCF with all electrons, though each metal had only two or three gases. No larger cell was tried, and no second code has repeated a film.", "lab_check": "Against hydroxyls' measured O 1s shifts in eight crystalline hydroxides and oxyhydroxides, r²SCAN's were 14% (0.16 eV) off on average, mostly too small, which passes our bar of 25%. LAK's and HSE06's were 12% off. In amorphous InGaZnO₄, ZnGa₂O₄ and ZnAl₂O₄, seven separations of O 1s from a metal's line, less the same in that metal's own oxide, were 92% (0.23 eV) off in r²SCAN, which misses that bar, though the sources themselves scatter by 0.1 to 0.3 eV. The shifts of metal–metal bonds in GaSe and InSe had the right sign and were 33% too small, but are too few for a test. No shift at a vacancy or a hydride was checked.", "series": "XPS shifts: oxygen vacancies in amorphous In–Ga–Zn oxide (In:Ga:Zn = 1:3:6)", "cell": {"name": "cell 6, site 112", "atoms_with_no_defect": "In7 Ga21 Zn42 O84", "side_Å": 12.43, "film's_density_g/cm³": 5.44}, "charge": "0", "metals_about_the_vacant_site_in_the_perfect_film": "GaZn3", "atoms_within_4_Å_of_the_defect_or_described_below,_by_their_numbers_in_this_cell,_xyz_in_Å": "the vacant site: 0.00 0.00 0.00; Zn 34: 0.51 -0.35 1.58; Zn 63: 0.35 1.68 -0.26; O 150: 0.21 -1.72 0.16; Zn 33: 1.72 -0.58 -0.63; Ga 8: -1.61 -1.30 -0.48; O 143: -2.47 -0.10 0.75; O 115: -1.58 2.25 -0.23; O 86: 1.43 -0.54 -2.53; O 136: -2.66 -0.24 -1.84; O 87: -1.03 -2.34 -2.03; Ga 22: -2.40 1.55 1.61; O 76: -0.80 -0.46 3.16; O 95: 0.95 2.32 -2.15; O 151: 1.61 3.10 0.49; O 118: 1.80 -1.31 2.79; O 119: -2.21 -2.79 0.52; Ga 27: 0.06 -1.53 -3.26; Zn 40: -3.28 1.29 -0.91; O 107: 3.44 -1.37 0.10; In 2: -0.03 -3.77 -0.83", "about_this_form": ["In r²SCAN this form's highest filled level lies 0.3 to 0.7 eV under the conduction edge. "], "atoms": [{"line": "O 1s of atom 115", "is": "the most changed O within 4 Å", "neighbours_(and_how_many_O_each_metal_has)": "Ga at 1.85 Å (4 O), Zn at 2.01 Å (3 O), Zn at 2.07 Å (5 O), Ga at 2.13 Å (5 O)", "from_the_defect_Å": 2.76, "in_the_perfect_film": "Ga at 1.82 Å (4 O), Zn at 1.93 Å (4 O), Zn at 1.93 Å (5 O)", "moved_from_there_Å": 0.7, "initial-state_shift_in_r²SCAN_eV": 0.18, "of_which_the_change_from_the_perfect_film_eV": 0.61, "shift_with_the_hole_eV": {"r²SCAN": 0.05, "LAK": 0.03, "HSE06": 0.05}}, {"line": "Zn 2p of atom 63", "is": "a metal with a share of the trapped electrons", "neighbours": "O at 2.01, 2.04 and 2.08 Å; nearest metal Zn at 2.66 Å", "from_the_defect_Å": 1.73, "in_the_perfect_film": "O at 1.93, 1.96, 2.00 and 2.04 Å; nearest metal Zn at 2.88 Å", "moved_from_there_Å": 0.46, "s_electrons_gained_in_r²SCAN": 0.07, "initial-state_shift_in_r²SCAN_eV": 0.7, "of_which_the_change_from_the_perfect_film_eV": 0.82, "shift_with_the_hole_eV": {"r²SCAN": -0.04, "LAK": -0.07, "HSE06": -0.11}}, {"line": "Zn 2p of atom 34", "is": "a metal with a share of the trapped electrons", "neighbours": "O at 2.00, 2.02 and 2.05 Å; nearest metal Zn at 2.53 Å", "from_the_defect_Å": 1.69, "in_the_perfect_film": "O at 1.98, 1.98, 1.99 and 2.01 Å; nearest metal Zn at 2.61 Å", "moved_from_there_Å": 0.73, "s_electrons_gained_in_r²SCAN": 0.05, "initial-state_shift_in_r²SCAN_eV": 0.67, "of_which_the_change_from_the_perfect_film_eV": 0.38, "shift_with_the_hole_eV": {"r²SCAN": -0.06, "LAK": -0.1, "HSE06": -0.13}}], "other_atoms_within_4_Å": {"columns": "the atom (and its neighbours), its distance from the defect in Å, its initial-state shift in r²SCAN, and the change in that from the perfect film, in eV", "rows": ["O 150 (InGaZn2) 1.74 -0.32 0.26", "Zn 33 (3 O, was 4 O) 1.92 0.65 0.19", "Ga 8 (5 O) 2.12 0.11 0.04", "O 143 (InGa2Zn) 2.58 -0.08 -0.06", "O 86 (GaZn2) 2.96 -0.37 0.01", "O 136 (Ga2Zn, was Ga2Zn2) 3.24 -0.02 -0.06", "O 87 (InGa2) 3.27 -0.33 0.02", "Ga 22 (5 O, was 4 O) 3.28 0.22 0.14", "O 76 (Zn4) 3.29 0.03 -0.11", "O 95 (Zn4) 3.30 0.03 0.05", "O 151 (InGaZn2) 3.53 0.04 -0.24", "O 118 (Zn4) 3.57 -0.17 -0.01", "O 119 (GaZn2) 3.60 -0.50 -0.12", "Ga 27 (4 O) 3.60 -0.25 0.05", "Zn 40 (5 O) 3.64 0.76 0.49", "O 107 (InGaZn2) 3.70 0.29 0.15", "In 2 (6 O) 3.86 0.02 0.31"]}, "initial-state_shifts_in_r²SCAN_of_the_cell's_83_O": {"mean_change_from_the_perfect_film_of_the_12_within_4_Å_eV": 0.04, "greatest_eV": {"here": 0.86, "at_the_same_sites_in_the_perfect_film": 1.05}, "number_over_+0.8_eV": {"here": 2, "at_the_same_sites_in_the_perfect_film": 3}}, "mean_seconds_for_one_hole_on_16_vCPUs,_with_the_last_two_starting_from_r²SCAN's_orbitals": {"the start in PBEsol": 187, "r²SCAN": 238, "LAK": 306, "HSE06": 2060}, "run_times": ["r²SCAN ground state, with core levels and field gradients, in VASP, 2 runs (153 to 154 atoms): 372 to 434 s each on 16 vCPUs (Intel Xeon).", "single points with a core hole in r²SCAN, then LAK, then HSE06, in VASP, 3 runs (153 atoms): 2,384 to 3,333 s each on 16 vCPUs (AMD EPYC, Intel Xeon).", "LAK ground state, with core levels and field gradients, in VASP (153 atoms): 448 s on 16 vCPUs (Intel Xeon).", "HSE06 ground state, with core levels and field gradients, in VASP (153 atoms): 1,929 s on 16 vCPUs (AMD EPYC)."]}